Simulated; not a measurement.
{"what": "Decomposition of CH3CH2CCH in the gas", "formula": "C4H6", "about": "The first step by which one uncharged molecule falls into two, in the gas, which competes with atomic layer deposition. Routes of several steps, chains of radicals, reactions between molecules and those on surfaces weren't searched, and any of them can be far faster. The molecule is a precursor, a co-reactant or a possible by-product of a cycle that deposits a conductor, and may never have been made. Formulas show which atoms are joined, and no multiple bonds.", "method": {"program": "The DFT code, in Gaussian basis sets, with all electrons and scalar relativity (X2C), but for the values that are marked as in plane waves.", "search": "The learned potential OrbMol-v2 searched each species' shapes, conformers and spins. It also ranked the breaking of every bond outside a ring, and the usual eliminations, in which an atom or group moves through a ring of up to six to another that then leaves. It sought the saddles of up to six with low products. DFT followed the loss of each ligand from a metal, and what the potential found likeliest of the rest. Retro-ene steps, those that break two bonds of a ring, and most within one alkyl group weren't searched.", "structures": "The lowest few forms of each low spin, and the saddles, were relaxed in PBE0-D3(BJ), which also gave the harmonic vibrations. That used x2c-TZVPPall on C and H, and the energies' basis on other atoms.", "energies": "Single points on those structures, each with a search for lower electronic states, in x2c-TZVPPall (quadruple zeta from K on) with added diffuse functions, and with no counterpoise correction. Open shells are unrestricted, and so is a singlet where that lowers it. Each species has the spin that is lowest in ωB97M-V, which is the main method, and a saddle has the molecule's. ωB97M(2) is a double hybrid, which can fail badly for a partly filled d shell.", "CCSD(T)": "On restricted Hartree–Fock orbitals, in x2c-TZVPPall, plus MP2's change on going to x2c-QZVPPall with added diffuse functions. Hf to Hg instead have cc-pwCVTZ-PP and cc-pwCVQZ-PP, with core potentials. The valence is correlated, with any shells just under it. It isn't extrapolated to a complete basis.", "plane_waves": "Four functionals that are used on metals' surfaces are shown for comparison, and enter no rate. They are PAW single points on the same structures and spins, with 10 Å or more between periodic images, and cutoffs centred on 510 or 570 eV. RPBE has no dispersion, and optB88-vdW is close kin to rev-vdW-DF2, so their agreement shows little.", "thermal_terms": "An ideal gas of rigid rotors with unscaled harmonic vibrations, in one conformer. The entropy of modes under about 100 cm⁻¹ is damped by Grimme's formula. All the methods share these terms, and the spin–orbit shift.", "charges_and_bond_orders": "Intrinsic charges come from the DFT code's own form of intrinsic atomic orbitals, and bond orders are Wiberg–Mayer indices in similar orbitals.", "rates": "A channel with a saddle has transition-state theory's rate, with no tunnelling. One without is a rough ceiling, as no path was calculated: the equilibrium constant, times the rate at which its products would rejoin at every collision of hard spheres 5 Å across. That ceiling and kT/h cap every channel. A barrier to rejoining, a change of spin or the need to line up can make the real rate lower by powers of ten. Each is then slowed to 100 Pa of N2 by Lindemann and Hinshelwood's formula, with strong collisions and harmonic states. They're forward rates alone, and an error of 10 kJ/mol changes one 8-fold at 300 °C. The shared entropies' error can be tenfold too, and isn't in the spread."}, "check_against_measurements": "On 36 measured main-group bond enthalpies (nearly all to H, halogens or alkyls, and none of them to Ga or In), ωB97M-V is off by a mean of 10 kJ/mol (3.1%), and passes the marks that were set beforehand. Against 5 measured rates of silanes' and aluminium alkyls' eliminations at high pressure, the rates were off by a mean factor of 18.1 in ωB97M-V, 19.8 in PBE0-D3(BJ) and 86.0 in r²SCAN-D4. As free-energy barriers, in ωB97M-V, 8 differences between them of over 0.2 eV (0.68 on average) were 29% off, and 100% had the right sign. So ωB97M-V missed our pass mark (tenfold, with differences under 50% off and 85% right in sign). No transition metal's rate was checked, nor the slowing at low pressure.", "searched": {"starts_of_the_molecule": 32, "channels_ranked_by_the_learned_potential": 7, "saddles_sought": 1, "saddles_that_it_found": 1}, "doubts": ["A molecule with a ring or a multiple bond often falls apart fastest by a shift of hydrogen, a retro-ene step or its ring's opening, which the total lacks."], "channels": [{"reaction": "CH3CH2CCH → CH2CCH + CH3", "how": "a covalent bond breaks", "products_less_the_molecule": {"enthalpy_at_298_K_kJ_per_mol": {"ωB97M-V": 329.0, "PBE0-D3(BJ)": 314.9, "r²SCAN-D4": 283.2, "ωB97M(2)": 337.4, "CCSD(T)": 327.8}, "agreement": "They agree on its sign, and span 54 kJ/mol, or 16% of ωB97M-V's.", "the_same_in_plane_waves": {"rev-vdW-DF2": 311.6, "r²SCAN+rVV10": 285.2, "optB88-vdW": 303.3, "RPBE": 282.2}, "PBE0-D3(BJ)_entropy_at_298_K_and_1_bar_J_per_mol_K": 160}, "ceiling_on_the_forward_rate_at_300_°C": {"log10_per_s_in_100_Pa_of_N2": {"ωB97M-V": -11.5, "PBE0-D3(BJ)": -10.3, "r²SCAN-D4": -7.7, "ωB97M(2)": -12.3, "CCSD(T)": -11.4}, "in_ωB97M-V": {"at_high_pressure": {"log10_per_s": -11.5, "Arrhenius_energy_kJ_per_mol": 331, "log10_of_the_prefactor_per_s": 18.7}, "log10_of_the_share_of_10_Pa_of_this_reactant_that_this_step_alone_would_split_at_equilibrium": -8.7}}}, {"reaction": "CH3CH2CCH → CH3CHCCH + H", "how": "a covalent bond breaks", "products_less_the_molecule": {"enthalpy_at_298_K_kJ_per_mol": {"ωB97M-V": 366.8, "PBE0-D3(BJ)": 346.4, "r²SCAN-D4": 335.5, "ωB97M(2)": 373.3, "CCSD(T)": 371.4}, "agreement": "They agree on its sign, and span 38 kJ/mol, or 10% of ωB97M-V's.", "the_same_in_plane_waves": {"rev-vdW-DF2": 352.0, "r²SCAN+rVV10": 335.9, "optB88-vdW": 348.5, "RPBE": 330.2}, "PBE0-D3(BJ)_entropy_at_298_K_and_1_bar_J_per_mol_K": 126}, "ceiling_on_the_forward_rate_at_300_°C": {"log10_per_s_in_100_Pa_of_N2": {"ωB97M-V": -16.2, "PBE0-D3(BJ)": -14.3, "r²SCAN-D4": -13.3, "ωB97M(2)": -16.8, "CCSD(T)": -16.6}, "in_ωB97M-V": {"at_high_pressure": {"log10_per_s": -16.2, "Arrhenius_energy_kJ_per_mol": 368, "log10_of_the_prefactor_per_s": 17.4}, "log10_of_the_share_of_10_Pa_of_this_reactant_that_this_step_alone_would_split_at_equilibrium": -11.4}}}], "these_channels_together": {"conditions": "10 Pa of the vapour in 100 Pa of N2. In ωB97M-V at 300 °C the fastest is CH3CH2CCH → CH2CCH + CH3, which has only a ceiling. It's for single molecules, with no oligomer counted.", "fastest_of_them_at_300_°C": "the same in every method", "log10_of_the_ceiling_on_the_forward_rate_per_s": {"100 °C": {"ωB97M-V": -27.6, "PBE0-D3(BJ)": -25.6, "r²SCAN-D4": -21.2, "ωB97M(2)": -28.7, "CCSD(T)": -27.4}, "200 °C": {"ωB97M-V": -17.8, "PBE0-D3(BJ)": -16.3, "r²SCAN-D4": -12.9, "ωB97M(2)": -18.8, "CCSD(T)": -17.7}, "300 °C": {"ωB97M-V": -11.5, "PBE0-D3(BJ)": -10.3, "r²SCAN-D4": -7.7, "ωB97M(2)": -12.3, "CCSD(T)": -11.4}, "400 °C": {"ωB97M-V": -7.1, "PBE0-D3(BJ)": -6.2, "r²SCAN-D4": -4.2, "ωB97M(2)": -7.7, "CCSD(T)": -7.1}}, "spread_across_methods_in_powers_of_ten": {"100 °C": 7.5, "200 °C": 5.8, "300 °C": 4.6, "400 °C": 3.6}, "°C_at_which_the_ceiling_on_the_forward_rate_reaches_0.01_per_s": {"ωB97M-V": 590, "PBE0-D3(BJ)": 555, "r²SCAN-D4": 485, "ωB97M(2)": 605, "CCSD(T)": 585}, "°C_at_which_CH3CH2CCH → CH2CCH + CH3_alone_would_split_1%_of_10_Pa_of_its_reactant_at_equilibrium": {"ωB97M-V": 755, "PBE0-D3(BJ)": 715, "r²SCAN-D4": 615, "ωB97M(2)": 785, "CCSD(T)": 755}}, "species": [{"species": "CH3CH2CCH", "spin_in_ωB97M-V": "singlet", "in_PBE0-D3(BJ)": {"bond_lengths_Å": {"C–H": [1.06, 1.09], "C–C": [1.2, 1.45, 1.53]}, "dipole_moment_D": 0.86, "highest_filled_level_eV": -7.67, "orbital_gap_eV": 7.51, "zero_point_energy_kJ_per_mol": 222.8, "entropy_at_298_K_J_per_mol_K": 289, "atoms_Å": "C 0.000 0.000 0.000; H -0.634 -0.552 0.651; C 0.711 0.622 -0.740; C 1.593 1.379 -1.613; H 1.831 0.769 -2.489; H 1.053 2.254 -1.987; C 2.880 1.817 -0.919; H 2.659 2.450 -0.059; H 3.511 2.380 -1.608; H 3.442 0.953 -0.565"}}, {"species": "CH3", "spin_in_ωB97M-V": "doublet", "in_PBE0-D3(BJ)": {"bond_lengths_Å": {"C–H": [1.08]}, "atoms_Å": "C 0.000 0.000 0.000; H 0.208 0.568 0.894; H -0.318 -1.029 0.076; H 0.110 0.460 -0.970"}}, {"species": "CH2CCH", "spin_in_ωB97M-V": "doublet", "in_PBE0-D3(BJ)": {"bond_lengths_Å": {"C–H": [1.06, 1.08], "C–C": [1.22, 1.36]}, "atoms_Å": "C 0.000 0.000 0.000; H -0.911 0.414 0.360; C 1.045 -0.475 -0.413; C 2.213 -1.006 -0.875; H 3.077 -1.087 -0.229; H 2.295 -1.357 -1.895"}}, {"species": "CH3CHCCH", "spin_in_ωB97M-V": "doublet", "in_PBE0-D3(BJ)": {"bond_lengths_Å": {"C–H": [1.06, 1.08, 1.09], "C–C": [1.22, 1.37, 1.49]}, "atoms_Å": "C 0.000 0.000 0.000; H -0.895 0.572 0.035; C 1.027 -0.657 -0.046; C 2.179 -1.393 -0.086; H 2.566 -1.681 -1.057; C 2.923 -1.817 1.130; H 2.434 -1.467 2.038; H 3.947 -1.429 1.118; H 3.005 -2.908 1.180"}}, {"species": "H", "spin_in_ωB97M-V": "doublet"}], "relaxed_again_in_plane_waves": {"method": "From the same search, relaxed in rev-vdW-DF2 with the spin held, and with vibrations by finite differences. Its entropy is harmonic, at 1 bar, with softer modes raised to 50 cm⁻¹.", "species": [{"species": "CH3CH2CCH", "in_rev-vdW-DF2": {"spin": "singlet", "entropy_at_298_K_J_per_mol_K": 291, "wavenumbers_cm⁻¹_(imaginary_as_negative)": "191 213 344 505 611 618 765 835 1003 1056 1070 1245 1301 1363 1424 1446 1456 2150 2930 2955 2956 3027 3031 3386"}}]}, "run_times": ["search over shapes, conformers and spins, with the learned potential OrbMol-v2, 4 runs (4 to 10 atoms): 12 to 23 s each on 4 vCPUs (AMD EPYC).", "rev-vdW-DF2 relaxations and vibrations in plane waves, in the DFT code (10 atoms): 552 s on 8 vCPUs (AMD EPYC).", "single points in four functionals in plane waves, in the DFT code, 6 runs (1 to 10 atoms): 67 to 563 s each on 8 vCPUs (AMD EPYC, Intel Xeon).", "PBE0-D3(BJ) relaxations and vibrations, in the DFT code, 5 runs (1 to 10 atoms): 3 to 104 s each on 4 vCPUs (AMD EPYC, Intel Xeon).", "single points in four functionals, with PBE0's charges and bond orders, in the DFT code, 5 runs (1 to 10 atoms): 4 to 116 s each on 4 vCPUs (AMD EPYC, Intel Xeon).", "survey of the ways to fall apart, with the learned potential OrbMol-v2 (10 atoms): 17 s on 4 vCPUs (AMD EPYC).", "CCSD(T) in a triple-zeta basis, and MP2 in a quadruple-zeta one, in the DFT code, 2 runs (9 to 10 atoms): 96 to 182 s each on 8 vCPUs (Intel Xeon).", "CCSD(T) in a triple-zeta basis, and MP2 in a quadruple-zeta one, in the DFT code, 3 runs (1 to 6 atoms): 2 to 18 s each on 4 vCPUs (AMD EPYC).", "search for a saddle point, with the learned potential OrbMol-v2 (10 atoms): 109 s on 4 vCPUs (AMD EPYC)."]}